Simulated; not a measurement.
{"formula": "CoPa2S6", "space_group": "P2_1/c", "property": "effective masses", "method": {"name": "r²SCAN without spin–orbit coupling or phonons, as the bare bands' conductivity masses, averaged over each edge's carriers at 300 K", "program": "The DFT code and BoltzTraP2 26.3.1", "known_error": "We have no test on magnets or on f bands, whose masses depend strongly on the functional."}, "notes": ["A carrier's mass is the harmonic mean over directions.", "The distance to the next band is the least at one k-point, among the states within 0.1 eV of the edge.", "A density-of-states mass is that of one band with both spins which would hold as many carriers.", "The moments are held in their order, which a real crystal may have lost at 300 K. Another order, even of nearly the same energy, can halve or double a heavy mass.", "In reality an actinide's 5f bands are much changed by spin–orbit coupling and by correlation, which are left out, so the figures for any edge that is made of them are only a rough guide.", "Coordinates of k are in the reciprocal axes of the conventional cell.", "The remaining notes are on the crystal's structure and ground state.", "Few compounds of Pa have been made, so a missing competing phase is likelier than usual.", "r²SCAN can choose the wrong magnetic order, or give one to a crystal that really has none."], "caution": "Some of these results are doubtful; see the notes after them.", "values": {"electron_mass_mₑ": 2.9, "electron_masses_by_direction_mₑ": {"at 14° from c": 1.7, "at 14° from the normal to the bc plane": 2.9, "along b": 9.4}, "electron_density_of_states_mass_mₑ": 4.0, "effective_density_of_conduction_states_at_300_K_per_cm3": 2e+20, "conduction_bottom_at": "near k = (0.25, 0.17, −0.71)", "distance_to_the_next_conduction_band_of_its_spin_eV": 0.0, "distance_to_the_conduction_bottom_of_the_other_spin_eV": 0.2, "hole_mass_mₑ": 2.2, "hole_masses_by_direction_mₑ": {"at 11° from a": 1.6, "at 11° from the normal to the ab plane": 2.5, "along b": 2.7}, "hole_density_of_states_mass_mₑ": 2.4, "effective_density_of_valence_states_at_300_K_per_cm3": 9.6e+19, "valence_top_at": "near k = (0, 0.11, 0)", "distance_to_the_next_valence_band_of_its_spin_eV": 0.0, "distance_to_the_valence_top_of_the_other_spin_eV": 0.05}, "structure": {"cell": {"a": 5.93, "b": 7.01, "c": 10.291, "beta": 124.49}, "sites": [["Co", "2a", 0, 0, 0], ["Pa", "4e", 0.191, 0.1288, 0.7456], ["S", "4e", 0.0961, 0.18, 0.4403], ["S", "4e", 0.2768, 0.6625, 0.4475], ["S", "4e", 0.3803, 0.029, 0.2485]], "relaxed_in": "r²SCAN", "starting_structure": "a calculated one from the Alexandria database"}, "ground_state": {"method": "r²SCAN", "program": "dft", "energy_above_hull_meV_per_atom": 0, "magnetic_order": "ferromagnetic"}, "notes_on_the_results": {"notes": ["The gap of these bands, 0.44 eV, is well under HSE06's, 1.06, but HSE06 can overstate the gaps of such compounds, so either may be the nearer.", "The real crystal may be a metal, without these band edges.", "The remaining notes are on the crystal's structure and ground state.", "Without a U, the gap in r²SCAN of a compound with moments on an open d shell can be several times too narrow."]}, "run_times": {"this_property": ["r²SCAN single point with band energies, 7 runs (18 atoms, 128 k-points, spin-polarised): from 25 s (bands at 2 k-points) to 80 s (bands at 320 k-points) on 16 vCPUs, summing to 5.9 min.", "BoltzTraP2, band interpolation and Boltzmann transport (18 atoms, 25 bands, 686 irreducible k-points): 39 s on 4 vCPUs (AMD EPYC).", "Together these used 98 vCPU-minutes."]}}